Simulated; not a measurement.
{"formula": "SrSe", "space_group": "Fm-3m", "property": "the elastic constants, and the bulk, shear and Young's moduli", "method": {"name": "small strains, starting from the crystal as relaxed in BEEF-vdW", "program": "VASP 6.6.1", "run_in": "BEEF-vdW", "as_run": ["VASP strained the relaxed crystal, in BEEF-vdW."], "in_general": "The cell is strained slightly along each independent direction, its atoms are relaxed, and the elastic constants are read from the stresses, in the ground state's own method and magnetic order. The moduli are Hill's means for a dense polycrystal at 0 K. They say how a perfect crystal gives at first, and nothing of when it yields or breaks. Our DFT code, VASP or ABINIT gives the forces and stresses, and our own scripts fit the constants to them. Outside our DFT code they also relax the atoms, and they correct VASP's stress for its cutoff."}, "notes": ["VASP strained the relaxed crystal, in BEEF-vdW."], "values": {"bulk_modulus_in_GPa": 39, "shear_modulus_in_GPa": 27, "Young's_modulus_in_GPa": 65}, "structure": {"cell": {"a": 6.343}, "sites": [["Sr", "4a", 0, 0, 0], ["Se", "4b", 0.5, 0.5, 0.5]], "relaxed_in": "BEEF-vdW", "starting_structure": "a measured one from the Crystallography Open Database"}, "notes_on_the_results": {"notes": ["Elastic constants in GPa (atoms relaxed under strains of about 1%): C₁₁ = 88.4, C₁₂ = 14.3, C₄₄ = 21.4.", "A polycrystal, by Hill's mean: bulk modulus 39.0 GPa, shear modulus 26.7 GPa, Young's modulus 65.2 GPa, Poisson's ratio 0.22."]}, "run_times": {"this_calculation": ["The learned potential PET-OMat, finite-difference Hessian to precondition DFT's relaxation, 2 runs (2 atoms): 1 s each on 4 vCPUs (AMD EPYC).", "VASP, BEEF-vdW relaxation in a fixed cell for the elastic constants, 2 runs (2 atoms, 7×7×7 k-mesh, 1 step): 28 to 30 s each on 16 vCPUs (AMD EPYC).", "Together these used 16 vCPU-minutes."]}}